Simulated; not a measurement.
{"formula": "IrIn5", "space_group": "I4/mcm", "property": "Mössbauer parameters", "of": {"nucleus": "193Ir"}, "method": {"name": "r²SCAN", "program": "dft", "known_error": "These runs use's own PAW data, which differ from the ground state's."}, "notes": ["Spin–orbit coupling is left out, which can move the gradients at and beside Ir and In. In our tests it moved some heavy elements' by next to nothing, and Bi's in Bi₂Se₃ by over half."], "values": {"sites": {"Ir": {"isomer_shift_mm_per_s": -1.16, "quadrupole_splitting_mm_per_s": -0.27, "Vzz_1e21_V_per_m2": -1.77, "asymmetry": 0, "Vzz_axis": "along c (towards a neighbouring In)"}}}, "structure": {"cell": {"a": 7.148, "c": 10.635}, "sites": [["Ir", "4a", 0, 0, 0.25], ["In", "4c", 0, 0, 0], ["In", "16l", 0.1528, 0.6528, 0.1442]], "relaxed_in": "r²SCAN", "starting_structure": "a guess, made by putting other elements into a structure that a learned potential had relaxed, and scaling its cell"}, "ground_state": {"method": "r²SCAN", "program": "dft", "energy_above_hull_meV_per_atom": 12, "magnetic_order": "none"}, "notes_on_the_results": {"notes": ["The parameters are for atoms at rest. Velocities are for the γ ray of 73 keV. The splitting has the sign of eQVzz, for the ground level's tabulated quadrupole moment Q of +751 mb (Stone, IAEA, INDC(NDS)-0833, 2021).", "At Ir, a coarser mesh of k-points changes the quadrupole splitting by 0.02 mm/s.", "By Löwdin's projections in the DFT code, Ir's d orbitals hold 8.21 electrons, and dxy + dx²−y² − (dxz + dyz)/2 − dz² is +0.05, with z along the axis of Vzz. These counts move charge from anions to cations, so they compare only between sites with like neighbours, and to about 0.03 electron. A positive imbalance makes Vzz more positive, but uneven p orbitals, which aren't counted, often outweigh it.", "The isomer shift is against Ir metal, from the density at the nucleus by a straight line that is fitted to the measured shifts of 7 sites. So few sites make the known error itself unsure, and five of them are complex ions, which we calculated in salts of our own choice."]}, "run_times": {"this_property": ["r²SCAN single point with electric field gradients (12 atoms, 9×9×9 k-mesh): 24 s on 4 vCPUs (Intel Xeon).", "r²SCAN single point with electric field gradients on a coarser k-mesh as a check (12 atoms, 7×7×7 k-mesh): 18 s on 4 vCPUs (Intel Xeon).", "r²SCAN single point (12 atoms, 7×7×7 k-mesh): 30 s on 4 vCPUs (Intel Xeon).", "Together these used 4.8 vCPU-minutes."]}}